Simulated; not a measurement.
{"fragment": "N(CH3)2", "formula": "C2H6N", "face": "CoSi(100)", "about": "Part of a network of reactions for the thermal atomic layer deposition of CoSi on itself. The slab was cut from the crystal at rev-vdW-DF2's lattice (a = 4.419 Å), and is 7.5 Å thick, with its lowest 50% of atoms held and Co and Si outermost. In rev-vdW-DF2 it had the lowest surface energy, by only 1 to 3%, of 29 endings of 6 low-index faces that aren't polar, each in its smallest cell, at chemical potentials midway between those of the film's equilibria with its two neighbouring solids. In rev-vdW-DF2's tests of this slab with Cl, CO and an adatom, a finer k-mesh than the energies' moved an energy of adsorption by up to 0.008 eV (0.5%), a wider cell (where the site was the same) by 0.005 eV (0.3%), and more held layers by 0.01 eV (0.7%), where the percentages are of those energies' mean size. The clean slab has no moment in rev-vdW-DF2, but r²SCAN+rVV10 has a magnetic state that is 20 meV an atom lower, which isn't used.", "method": "Plane-wave PAW DFT. rev-vdW-DF2 made the structures and vibrations, from starts that learned potentials proposed, and r²SCAN+rVV10, optB88-vdW and RPBE are single points on those structures. optB88-vdW is close kin to rev-vdW-DF2, so their agreement shows little, and RPBE has no dispersion, so it binds large fragments too weakly. A star marks what is adsorbed. Each fragment is alone in its cell on a clean face, where a film that grows is crowded and rough. Energies are electronic, with no zero-point energy unless they say so. The slab is Co48Si48, with its lowest 48 atoms held, in a cell of 1.17 nm² by 25 Å, with a dipole correction. Its k-mesh is 2×2 shifted for structures and 3×3 for energies, which are extrapolated from a Gaussian smearing of 0.2 eV. Each energy had a search for lower electronic states. rev-vdW-DF2's also tested for a magnet, and the other methods have spin only where it found one. Free molecules and solids were relaxed in rev-vdW-DF2 too, in cells and meshes of their own, and each method has one cutoff for them and the slab. Atoms count as bonded within 1.22 times the sum of their covalent radii plus 0.1 Å, and hollows of different stacking aren't told apart. Wavenumbers are with the slab held still, so by the reduced mass the stretch of a bond to one of its atoms is too low, by up to about half where that atom is much the lighter.", "search": "The learned potential PET-MAD relaxed 112 starts, which were made by docking it at random sites. It then tried 64 changes to the lowest. Another learned potential relaxed 144 more starts. DFT relaxed 2 of the proposed structures.", "known_errors": ["Against 9 binding energies of H, O and small molecules on Ru, Rh and Ir, derived from measurements, the mean absolute error was 0.33 eV (29% of the mean size) in rev-vdW-DF2, 0.49 (43%) in r²SCAN+rVV10, 0.33 (29%) in optB88-vdW and 0.29 (25%) in RPBE. In rev-vdW-DF2, all of them were too strong. RPBE's error is mostly that of NH₃ and two alkanes, which it binds too weakly or not at all. In rev-vdW-DF2, 7 differences between them of over 0.2 eV (0.61 on average) were 25% off, and 100% had the right sign. So rev-vdW-DF2 missed our pass mark (0.2 eV and 25%, with differences under 50% off and 85% right in sign). Trends between faces are barely tested. No measured case had a halogen, a precursor or a large ligand, or was on Mo or a compound.", "A random 75 early fragments were searched again, about three times as hard and from another seed. In rev-vdW-DF2 that found a state over 0.1 eV lower (3% of a mean formation energy) in 6 of them, by at most 0.8 eV. The larger ones among them had had about 50 to 65 starts on PET-MAD, where later ones have 112."], "first_starts_that_became_something_else_on_PET-MAD": {"CH3NCH2* + H*": 7}, "formation_energy_eV": {"reaction": "2 CH4(g) + NH3(g) → N(CH3)2* + 2.5 H2(g)", "rev-vdW-DF2": 0.76, "r²SCAN+rVV10": 0.9, "optB88-vdW": 0.69, "RPBE": 1.93, "range": "1.24 eV, 116% of their mean size (0.21 eV without RPBE)", "signs": "agree"}, "in_rev-vdW-DF2": {"bonded": "N to 1 Co and 1 Si", "bonds_to_the_slab_Å": {"N5–Si(s)": [1.85], "N5–Co(s)": [2.08]}, "own_bonds_Å": {"C1–H2": 1.1, "C1–H3": 1.1, "C1–H4": 1.1, "C1–N5": 1.47, "N5–C6": 1.48, "C6–H7": 1.1, "C6–H8": 1.1, "C6–H9": 1.1}, "bader_charge_e": -0.64, "bader_charges_e": {"C1": 0.31, "H2": 0.01, "H3": 0.01, "H4": 0.02, "N5": -1.32, "C6": 0.3, "H7": 0.0, "H8": 0.03, "H9": 0.01}, "work_function_eV": {"clean": 4.79, "with_it": 4.28}, "d_band_centre_of_the_bonded_atoms_when_clean_eV": -1.05, "largest_move_of_a_slab_atom_Å": 0.14, "wavenumbers_cm-1": "111 119 145 215 242 279 304 410 502 900 1009 1070 1107 1125 1203 1377 1401 1412 1423 1434 1441 2896 2900 2958 2966 2980 3024", "structure_Å": "C1 0.00 0.00 2.41; H2 0.39 -0.77 3.10; H3 -0.46 0.81 3.00; H4 -0.77 -0.46 1.78; N5 1.09 0.55 1.59; C6 2.11 1.12 2.49; H7 2.43 0.37 3.24; H8 2.99 1.45 1.92; H9 1.69 1.99 3.03; Si(s) 1.74 -0.32 0.09; Co(s) 0.63 1.88 0.06"}, "run_times": ["a search for a fragment's poses with the learned potential PET-MAD (105 atoms): 898 s on 16 vCPUs (AMD EPYC).", "relaxations with a learned potential, and not DFT (105 atoms): 26 s on one shared H100.", "rev-vdW-DF2 relaxation of a slab, 3 runs (96 to 105 atoms): 26 to 126 s each on 16 vCPUs (AMD EPYC).", "rev-vdW-DF2 single point on a slab, with a search for lower electronic states, 3 runs (96 to 105 atoms): 18 to 650 s each on 16 vCPUs (AMD EPYC).", "r²SCAN+rVV10 single point on a slab, with a search for lower electronic states, 2 runs (96 to 105 atoms): 173 to 236 s each on 16 vCPUs (AMD EPYC).", "optB88-vdW single point on a slab, with a search for lower electronic states, 2 runs (96 to 105 atoms): 42 to 74 s each on 16 vCPUs (AMD EPYC).", "RPBE single point on a slab, with a search for lower electronic states, 2 runs (96 to 105 atoms): 36 to 58 s each on 16 vCPUs (AMD EPYC).", "rev-vdW-DF2 force constants of an adsorbate by finite differences in the DFT code, 2 runs (105 atoms): 530 to 841 s each on 16 vCPUs (AMD EPYC)."]}